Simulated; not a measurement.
{"film": "amorphous Ga–Zn oxide (Ga:Zn = 1:1)", "atoms_in_a_cell": {"Ga": 36, "Zn": 36, "O": 90}, "method": "Plane-wave PAW calculations in our DFT code, on periodic amorphous cells of about 72 metal atoms, which a learned potential quenched and r²SCAN relaxed. The other methods are single points there, and the nuclei are at rest. DD-PBE0 has 1/ε∞ of exact exchange, and HISS is a double range-separated hybrid. DD-RSH-CAM has Thomas and Fermi's range here, counting the d shells, which isn't fitted to ε(q) as the published method's is. In the gaps that share is 0.306 and that range 1.29 Å⁻¹, while for ε∞ DD-PBE0's share is 1.11 over r²SCAN's ε∞ of the cell. The structures are from the one k-point (¼, ¼, ¼), and the levels and masses from a 2×2×2 mesh that includes Γ. Permittivities are by perturbation theory, with the field on a shifted 2×2×2 mesh. The middle of the smooth cutoff is at 540 eV, or 510 in the hybrids and 570 in TASK, and the ageing's trials were at 330.", "film's_making": "The film is modelled by 8 cubic, periodic and stoichiometric cells of 162 atoms, with no surface and no hydrogen of their own. A learned potential cooled each from a melt, at 10 K/ps from 1,900 to 700 K, at no pressure. r²SCAN relaxed the cells to zero pressure, though a cube keeps a shear stress of about 1 GPa, and aged them: it put a vacancy (neutral, and +2) or a proton at each O, or a hydride beside each metal atom, relaxed, undid that and relaxed again, and kept any form that was over 0.04 eV lower with no O–O or metal–metal bond. A wider search can still find lower ones. A sputtered or ALD film isn't made so, and its structure may differ.", "definitions": "The gap is from the highest filled level to the lowest empty one. The former is a localised tail state, so it isn't a Tauc gap. An edge's zero is the electrostatic potential within 0.5 Å of the O nuclei, less the free atom's, as a mean. It depends on the PAW datasets, so only changes between films in one method mean anything. Those aren't band offsets, since the zero moves with O's neighbours, as a core level does. The mass is the mean of three at the conduction band's minimum, with no carriers. The ions' part is harmonic and at fixed strain, and one soft mode can raise it greatly, so a film's is its cells' median. A metal atom is bonded to each O within 2.65 Å for In, 2.4 for Ga and 2.5 for Zn. The number of atoms that a state is spread over is the inverse of the sum of their shares' squares. Bragg strength is the mean of the three largest |⟨exp(ik·r)⟩|², and crystal-like atoms are counted by Steinhardt's q₆, each for the more ordered of the cations and the anions. A cell that passed 0.35 or 25% was dropped.", "known_errors": "In one cell of InGaZnO₄, Γ alone gave gaps within 0.05 eV (1.1%) of this mesh's in r²SCAN, TASK, HSE06, PBE0, DD-RSH-CAM and G₀W₀, and finer meshes raised r²SCAN's ε∞ by 0.4%. G₀W₀'s gap there, at Γ, was 21% wider from HSE06 than from r²SCAN. Before any ageing, eight cells of InGaZnO₄ that were three times as large had mean gaps at Γ 11 ± 4% narrower in r²SCAN and 7 ± 2% in HSE06 than eight of this size (with standard errors). So the gap isn't converged in size, probably since a larger cell holds a deeper tail state. In r²SCAN those cells were 1.3 ± 0.8% denser, and their mean bonds 0.1 to 0.2% longer. For ten cells drawn at random across the films, r²SCAN in VASP (at 600 eV, with its own PAW datasets) gave gaps at Γ 1.2 to 2.7% narrower than our DFT code's, and pressures of 0.8 to 1.1 GPa, which our DFT code's stiffnesses turn into 0.8 to 1.2% more volume. With harder datasets, at 750 eV and Γ alone, one of them had −0.6 GPa.", "lab_check": "Against measured films, r²SCAN's densities of InGaZnO₄, In₂O₃ and Ga₂O₃ were 2.3% off and the peaks of six bond lengths 0.9% (root mean squares), within our bars of 5 and 2%. Ten measured gaps, of eight compositions from In:Ga:Zn 1:0:1 to Ga₂O₃, were compared with the nearest of ours. On average HSE06's were 21% too narrow, which misses our bar of 15%, r²SCAN's 56%, TASK's 25% and those of G₀W₀ on r²SCAN 6%, while HISS's were 8% too wide, DD-PBE0's 9% and DD-RSH-CAM's 34%. A measured gap is an extrapolated onset, which leaves out the tail states that set these. HSE06's changes with composition were off by 18% of the measured changes (0.14 eV), within our bar of 50%. With no bar set, for InGaZnO₄ and Ga₂O₃ the root of DD-PBE0's ε∞ was 3 to 5% under the refractive index at 620 to 980 nm, and that ε∞ with the ions' part was 1 and 10% over the static permittivity. The masses and edges weren't checked.", "cell": 3, "structure_in_r²SCAN": {"cube's_side_Å": 12.7133, "positions_Å": ["Ga 2.164 7.376 7.452", "Ga 6.651 10.108 9.620", "Ga 9.484 3.991 6.712", "Ga 1.390 5.260 12.583", "Ga 11.707 7.386 12.578", "Ga 10.847 10.666 9.495", "Ga 11.745 9.848 2.306", "Ga 2.425 4.699 9.531", "Ga 8.171 2.628 9.204", "Ga 7.698 12.491 1.141", "Ga 3.486 1.905 10.940", "Ga 8.227 3.759 4.181", "Ga 5.150 2.470 3.886", "Ga 3.126 4.283 2.711", "Ga 5.345 8.382 7.296", "Ga 11.471 6.801 3.495", "Ga 3.527 9.607 5.317", "Ga 1.899 11.311 3.275", "Ga 4.460 6.052 0.395", "Ga 11.491 3.929 4.411", "Ga 3.058 3.329 6.153", "Ga 7.471 6.586 5.952", "Ga 4.980 11.166 1.916", "Ga 8.594 12.498 10.743", "Ga 8.291 2.565 12.466", "Ga 3.809 7.320 3.057", "Ga 12.184 7.915 9.316", "Ga 0.167 2.706 10.255", "Ga 0.542 9.873 11.768", "Ga 4.919 5.439 7.938", "Ga 6.371 4.160 1.492", "Ga 10.887 0.882 8.743", "Ga 6.916 9.329 0.249", "Ga 10.683 5.381 9.975", "Ga 1.406 2.355 0.813", "Ga 3.801 11.810 9.533", "Zn 6.337 9.224 4.369", "Zn 9.337 8.241 1.692", "Zn 12.356 12.327 1.098", "Zn 5.726 3.858 10.961", "Zn 0.980 10.345 8.229", "Zn 0.705 12.454 10.472", "Zn 9.480 8.618 4.739", "Zn 9.846 11.751 3.224", "Zn 9.870 10.473 12.679", "Zn 9.121 8.685 7.888", "Zn 0.761 1.614 3.415", "Zn 1.371 5.614 4.875", "Zn 0.473 8.897 5.152", "Zn 2.048 7.683 10.678", "Zn 11.637 6.441 6.650", "Zn 3.662 8.990 0.041", "Zn 11.272 3.940 12.249", "Zn 4.992 1.798 0.845", "Zn 9.566 4.869 1.815", "Zn 7.855 5.768 8.859", "Zn 10.854 1.246 5.573", "Zn 2.252 1.083 8.367", "Zn 5.509 11.435 6.835", "Zn 2.647 12.168 0.122", "Zn 8.098 10.960 6.779", "Zn 1.140 7.937 1.815", "Zn 5.728 7.268 10.511", "Zn 6.954 6.815 2.713", "Zn 3.392 0.313 5.201", "Zn 6.686 12.480 4.059", "Zn 8.886 7.833 11.179", "Zn 5.040 2.192 8.199", "Zn 11.116 10.983 6.280", "Zn 0.019 3.371 7.139", "Zn 7.486 1.597 6.194", "Zn 5.630 12.637 11.641", "O 10.821 11.854 8.110", "O 6.048 10.767 3.324", "O 4.942 0.693 4.014", "O 12.507 9.102 0.709", "O 7.035 2.519 1.077", "O 2.976 8.129 1.657", "O 12.213 2.313 4.659", "O 1.262 8.284 8.789", "O 7.624 3.195 10.845", "O 12.695 9.964 6.657", "O 2.981 5.006 0.814", "O 8.386 7.010 7.451", "O 9.022 4.124 8.464", "O 2.917 1.520 0.125", "O 1.036 3.670 8.888", "O 9.196 2.434 5.767", "O 0.906 7.101 6.130", "O 6.290 9.597 6.306", "O 8.030 10.748 0.578", "O 0.082 1.357 1.527", "O 10.728 7.200 5.138", "O 0.812 11.692 12.322", "O 0.603 3.529 12.230", "O 1.873 0.219 4.081", "O 5.194 11.021 8.699", "O 1.743 1.526 10.300", "O 1.807 5.815 10.868", "O 11.205 4.519 6.255", "O 10.030 9.471 3.065", "O 9.077 6.288 10.193", "O 6.904 2.203 7.953", "O 9.665 3.571 0.422", "O 3.160 11.405 1.865", "O 9.914 3.916 3.486", "O 1.483 4.199 6.174", "O 2.756 5.903 3.588", "O 5.696 6.603 6.696", "O 3.896 11.285 5.874", "O 5.793 12.643 1.006", "O 3.866 11.892 11.353", "O 11.222 3.624 10.268", "O 3.760 3.497 4.476", "O 6.846 2.622 4.520", "O 11.504 1.893 7.380", "O 5.862 4.939 12.616", "O 2.072 11.825 8.835", "O 10.375 6.613 2.029", "O 5.999 5.485 9.460", "O 7.059 12.404 6.049", "O 8.167 10.260 8.607", "O 12.494 5.309 3.773", "O 8.180 4.918 5.660", "O 11.230 5.824 11.724", "O 4.095 0.979 9.274", "O 9.137 1.058 9.465", "O 11.992 1.042 10.186", "O 10.070 8.476 12.524", "O 1.755 3.134 2.441", "O 3.147 6.035 8.352", "O 12.629 8.113 11.083", "O 6.957 11.693 10.675", "O 10.725 11.358 1.430", "O 4.803 3.316 2.192", "O 10.645 8.891 9.089", "O 7.519 7.939 1.284", "O 2.294 9.352 11.508", "O 12.646 10.610 10.037", "O 8.216 0.005 2.857", "O 4.465 3.807 7.302", "O 0.227 11.165 2.651", "O 5.751 8.478 9.046", "O 7.588 4.916 2.663", "O 8.479 0.700 12.385", "O 4.324 7.300 11.798", "O 4.543 8.404 4.312", "O 5.129 6.346 2.150", "O 7.591 7.655 4.423", "O 5.231 9.870 0.615", "O 0.391 6.460 0.796", "O 7.141 8.757 11.181", "O 12.587 8.303 3.307", "O 11.670 6.292 8.616", "O 9.491 9.771 6.238", "O 3.494 8.553 6.903", "O 10.543 12.208 4.935", "O 2.039 9.763 4.305", "O 5.242 1.884 11.612", "O 9.953 11.301 10.945", "O 3.777 3.681 10.273", "O 2.996 1.567 6.691"], "greatest_shear_stress_from_being_held_cubic_GPa": 0.9}, "network_in_r²SCAN": {"percent_of_atoms_by_their_number_of_bonds": {"Ga": {"4": 78, "5": 22}, "Zn": {"3": 6, "4": 86, "5": 8}, "O": {"3": 70, "4": 30}}, "bonds'_quartiles_Å": {"Ga–O": [1.83, 1.86, 1.91], "Zn–O": [1.923, 1.97, 2.039]}, "percent_of_linked_polyhedra_that_share": {"a corner": 92, "an edge": 8, "a face": 0}, "radius_of_a_cell's_widest_void_to_the_nuclei_Å": 2.7, "Bragg_strength": 0.16, "percent_of_crystal-like_atoms": 0, "mean_Bader_charges_e": {"Ga": 1.95, "Zn": 1.32, "O": -1.31}}, "edge_states_in_HSE06": {"highest_filled": {"atoms_that_it_is_spread_over": 5, "percent_on": {"Ga": 1, "Zn": 18, "O": 81}}, "lowest_empty": {"atoms_that_it_is_spread_over": 148, "percent_on": {"Ga": 23, "Zn": 28, "O": 49}}}, "warnings_on_these_values": ["permittivities: soft_polar_mode"], "values": {"gap, in eV": {"r²SCAN": 1.62, "TASK": 2.69, "HSE06": 2.84, "HISS": 3.76, "DD-PBE0": 4.11, "DD-RSH-CAM": 4.94, "G₀W₀ on r²SCAN": 3.51}, "valence edge against a reference at the O atoms, in eV": {"r²SCAN": -9.87, "TASK": -10.32, "HSE06": -10.75, "HISS": -11.75, "DD-PBE0": -11.58, "DD-RSH-CAM": -12.42}, "conduction edge against a reference at the O atoms, in eV": {"r²SCAN": -8.25, "TASK": -7.63, "HSE06": -7.91, "HISS": -7.99, "DD-PBE0": -7.47, "DD-RSH-CAM": -7.48}, "electron's effective mass, in m₀": {"r²SCAN": 0.274, "TASK": 0.333, "HSE06": 0.301}, "optical permittivity ε∞": {"r²SCAN": 3.64, "DD-PBE0": 3.23}, "ions' part of the static permittivity": {"r²SCAN": 7.1}, "density, in g/cm³": {"r²SCAN": 5.09}, "mean Ga–O bond, in Å": {"r²SCAN": 1.879}, "mean Zn–O bond, in Å": {"r²SCAN": 1.989}, "mean number of bonds of Ga": {"r²SCAN": 4.22}, "mean number of bonds of Zn": {"r²SCAN": 4.03}, "mean number of bonds of O": {"r²SCAN": 3.3}}, "ageing_in_r²SCAN": {"trials": 342, "of_which_lowered_the_cell": 0, "lower_forms_taken": 0, "each_cell's_fall_in_energy_eV": [0.0], "like_trials_afterwards_at_random_sites": 24, "falls_of_over_0.04_eV_in_those": []}, "note_on_the_runs": "A run of the ageing, or of its test, holds dozens to hundreds of relaxations, of which only the longest gives the steps and atoms below. A figure in a warning there is one run's.", "run_times": ["anneals by molecular dynamics, and relaxations with a learned potential, and not DFT, 7 runs (162 atoms): 119 to 1,100 s each on one shared H100.", "r²SCAN relaxation of the atoms and the volume, in our DFT code (162 atoms): 43 s on 16 vCPUs (AMD EPYC).", "r²SCAN relaxations that age the cell, in our DFT code (161 atoms): 1,035 s on one H200.", "permittivities by perturbation theory, in r²SCAN and then DD-PBE0, in our DFT code (162 atoms): 148 s on one H200.", "single points in r²SCAN, TASK, HSE06, HISS, DD-PBE0, DD-RSH-CAM, with the search for lower states, in our DFT code (162 atoms): 177 s on one H200.", "G₀W₀ on r²SCAN, in our DFT code (162 atoms): 40 s on one H200.", "effective masses by perturbation theory, in r²SCAN, TASK and HSE06, in our DFT code (162 atoms): 20 s on one H200.", "r²SCAN relaxations that test the cell's ageing, in our DFT code (161 atoms): 74 s on one H200."]}